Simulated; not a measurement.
{"title": "Selective deposition: binding and first reactions of Hf(MeCp)₂Me(OMe) [methoxo(methyl)bis(methylcyclopentadienyl)hafnium] on 4H-SiC(0001), with one H on each top Si atom", "notation": "A star marks what is bound to the surface. MeCp is methylcyclopentadienyl, Me is methyl and OMe is methoxo.", "series": [{"series": "Selective deposition: Hf(MeCp)₂Me(OMe) [methoxo(methyl)bis(methylcyclopentadienyl)hafnium] on each surface", "what_changes": "the surface"}, {"series": "Selective deposition: each precursor on 4H-SiC(0001), with one H on each top Si atom", "what_changes": "the precursor"}], "method": {"slab": "The slab was cut from the bulk crystal, with 4 bilayers and an H-capped back. The lowest bilayer and its H are held. For this record DFT relaxed all but the 36 held atoms of the slab's 120 (Si₄₈C₄₈H₂₄), in a periodic cell of 10.65 by 10.65 Å at 120° (0.98 nm²) that is 32.5 Å high.", "dft": "Plane-wave PAW DFT, with a cutoff of 540 eV (around which the plane waves fade out), the Γ point alone, Gaussian smearing of 0.01 eV and a dipole correction. Each gas is one molecule in a box, at the same cutoff. Structures were converged on r²SCAN+rVV10's own forces, to 0.03 eV/Å unless a doubt says otherwise, by our optimiser, in which a learned potential only chooses the next point. Each energy is then a single point with a search for lower electronic states, magnetic ones included. The values in HSE06-D3(BJ), optB88-vdW, rev-vdW-DF2 and ωB97M-V are such single points on r²SCAN+rVV10's structures, and not those methods' own minima or saddles. ωB97M-V was run only where r²SCAN+rVV10 gives the slab a gap of over 1.2 eV in all the states concerned.", "search_for_poses": "Poses of the whole molecule were proposed by the learned potential PET-MAD-S 1.6.0 and another learned potential, from 240 starts and by brief heating. DFT relaxed 7 of the lowest. The bound state is the lowest that stayed whole, of those and of the reactions' own starts, and a lower one may exist.", "search_for_reactions": "The sorts of reaction were chosen by rule, from the molecule's groups and the face's sites. Each was searched with the potential PET-MAD (PET-MAD-S 1.6, learned from r²SCAN without spin), with D3(BJ) added, from many docked starts at a few sites of each kind and from the lowest poses, by climbing from half-made bonds and by driving them. A second search with a learned potential proposed further paths. DFT followed the likeliest paths of the likeliest sorts, going by their tops and by how firmly their products are held. A product is its own path's, and a lower one may lie at another site. A saddle has a negative curvature in DFT, and was followed down on both sides. No barrier was searched for between the gas, the bound state and a path's own start. A lower path, or another reaction altogether, may exist.", "warnings": "The optimiser's points go through the program's interface for dynamics, which can warn of a trajectory's energy whenever the search jumps to an unrelated structure. A real change of electronic state at a given structure shows against its single point, and is then listed as a doubt.", "states": "All of these are r²SCAN+rVV10's, unless a key names another method. An atom's number is its place in the cell, and a bonded neighbour is any atom within about 1.3 times the sum of the covalent radii, which at a saddle can be a mere contact. Energies count from the surface before the step, with any arriving gas far away. An imaginary wavenumber is from DFT's curvature along a direction that the optimiser's model gave, so its size is a lower limit. A slab's gap and edges are those of the whole thin slab at its k-points, surface states and underside included, so they aren't the material's own. Where a molecule has no bound empty level, its LUMO is a state of its box. The dipole is the whole cell's, and is positive where its positive end is on top. Lists of vibrations hold the other atoms still, and so can give a smaller imaginary one. Positions are those of the molecule and the atoms that hold it, with the vacuum along +z."}, "known_errors": ["This method's transition states missed our check against measurements: r²SCAN+rVV10 put 18 of 19, mostly of small molecules on silicon and metals, lower against the gas than experiments do, and was off by 0.38 eV on average (76% of their mean size, or 3.7 decades in a rate at 250 °C), and rev-vdW-DF2 by 0.30 eV (59%). A second check judged r²SCAN+rVV10's mean errors by pass marks that we fixed beforehand. Its measurements are mostly of small molecules, and its desorptions mostly of weakly bound ones, near 200 K. The 55 free-energy barriers to desorption from metals were 22% off, mostly too high, which passes, but is no better than guessing one value for all (rev-vdW-DF2 was 30% off, mostly too low, and misses). Without Au and Ag r²SCAN+rVV10's error is 32%, which would miss. The 31 on bare oxides and graphite were 18% off, which passes (rev-vdW-DF2 was 29% off, and misses). The 20 prefactors of desorption were 1.5 decades off, mostly too high, which only just passes, but is no better than guessing one value for all. The 16 free-energy barriers to a first reaction on metals were 26% off, mostly too low, which misses (rev-vdW-DF2 was 26% off, mostly too low, and misses). The 14 free-energy barriers to a layer's decomposition on metals were 51% off, mostly too high, which misses, and is no better than guessing one value for all (rev-vdW-DF2 was 50% off, and misses). The worst was four times too high, in a perfect layer that left its fragments no free site, and 3 more layers gave no value. The 10 chances that a precursor reacts at a collision were 4.2 decades off, too high in 8, which misses, and is no better than guessing one value for all (rev-vdW-DF2 was 4.0 decades off, too high in 8, and misses). About half of those references are our estimates from the dose that saturates a face, whereas the calculation is for its best site. The 12 chances that H₂ or CH₄ reacts at a collision with a metal were 1.6 decades off, too high in 12, which passes (rev-vdW-DF2 was 1.0 decades off, too high in 10, and passes). The 43 full layers' densities were 27% off, which misses. On metals the outcome was right for 42 of 43 molecules that react on heating, and 18 of 27 that leave whole, which misses. Another 5 of its slowest cases hadn't ended. No rate was checked for a precursor of Mo, Ru or Hf, on a native oxide, or for any precursor on a layer.", "In r²SCAN+rVV10, 39 bound states moved by 0.02 eV on average (1% of the binding), and by 0.2 eV at most. The tops of 34 fastest reactions moved by 0.11 eV (11% of the barrier): four were lower by 0.1 to 0.5 eV, and three were higher, the worst by 0.8 and 1.2 eV. Once a slower reaction's top fell by 0.5 eV, which made it the fastest. Both searches share their potentials and their rules for sites, so they can miss the same path.", "Outside the rates, energies are electronic ones, extrapolated to no smearing, with no zero-point, thermal or entropy terms and no spin–orbit coupling. They hold for this slab and coverage, and the slab's size wasn't varied for this case.", "The face is one ideal slab, without steps, defects or impurities other than any that its description names, and it carries one such molecule in each cell.", "These are calculated steps on ideal slabs, and no forecast of whether or where a film grows, even where the methods agree. A rule that we built on such steps called 22 of 50 published cases of selective deposition rightly (44%), where always saying “no selectivity” gets 25."], "binding": {"value": {"quantity": "adsorption energy, which is negative where it binds. With its sign turned it's the barrier to desorption, if none lies in the way of adsorption", "eV": {"r²SCAN+rVV10": -0.6, "HSE06-D3(BJ)": -0.82, "optB88-vdW": -0.85, "rev-vdW-DF2": -0.59, "ωB97M-V": -0.78}, "agreement": "The slab's 5 methods with dispersion agree on the sign, and span 0.26 eV, or 43% of r²SCAN+rVV10's value."}, "relaxed_poses_above_the_lowest_in_r²SCAN+rVV10_eV": "0.00, 0.00, 0.00, 0.00, 0.01, 0.03, 0.03. These are the relaxations' own energies, before any search for a lower magnetic state.", "held_by": "no bond or hydrogen bond, going by distances", "shortest_distances_Å": {"its H to the face's H": 2.17}, "states": {"the surface alone": {"bonded_neighbours_Å": {"H114": "Si90 1.49", "H120": "Si96 1.49"}, "bader_charges_e": {"H114": -0.69, "H120": -0.69}, "gap_eV": {"r²SCAN+rVV10": 2.84, "HSE06-D3(BJ)": 3.43}, "band_edges_from_the_vacuum_eV": {"r²SCAN+rVV10": {"highest_filled": -6.14, "lowest_empty": -3.3}, "HSE06-D3(BJ)": {"highest_filled": -6.51, "lowest_empty": -3.08}}, "dipole_e_Å": -1.05}, "the free molecule": {"bonded_neighbours_Å": {"Hf121": "O153 1.93, 11 C at 2.26 to 2.56", "H128": "C122 1.08", "H141": "C135 1.08"}, "bader_charges_e": {"Hf121": 2.27, "H128": 0.03, "H141": 0.03}, "homo_lumo_gap_eV": {"r²SCAN+rVV10": 4.4, "HSE06-D3(BJ)": 5.19}}, "the bound molecule": {"bonded_neighbours_Å": {"H114": "Si90 1.49", "H120": "Si96 1.49", "Hf121": "O153 1.93, 11 C at 2.25 to 2.56", "H128": "C122 1.08", "H141": "C135 1.08"}, "bader_charges_e": {"H114": -0.69, "H120": -0.69, "Hf121": 2.27, "H128": 0.02, "H141": 0.03, "sum over the atoms from the gas": -0.02}, "gap_eV": {"r²SCAN+rVV10": 1.86, "HSE06-D3(BJ)": 2.52}, "dipole_e_Å": -1.27}}, "vibrations": {"method": "r²SCAN+rVV10, harmonic, with imaginary wavenumbers written as negative", "moving_atoms": "C14H20HfO", "zero_point_energy_less_the_reactants_eV": 0.0, "wavenumbers_per_cm": [3233, 3230, 3221, 3220, 3212, 3210, 3206, 3202, 3108, 3106, 3077, 3072, 3070, 3066, 3012, 3011, 3010, 2994, 2989, 2940, 1525, 1524, 1496, 1487, 1484, 1481, 1474, 1470, 1466, 1444, 1441, 1437, 1429, 1426, 1412, 1400, 1395, 1380, 1377, 1269, 1258, 1258, 1252, 1185, 1175, 1173, 1168, 1096, 1086, 1069, 1064, 1054, 1047, 1044, 1043, 990, 989, 952, 951, 903, 900, 872, 870, 867, 850, 810, 805, 796, 793, 649, 643, 640, 635, 628, 627, 623, 573, 472, 459, 348, 341, 336, 332, 287, 284, 275, 252, 230, 223, 204, 190, 177, 162, 147, 144, 136, 121, 101, 90, 68, 54, 46, 36, 27, 24, 17, 11, 9]}, "positions_Å": "Si90 -2.66 10.76 15.27; Si96 -7.99 10.76 15.26; H114 -2.65 10.76 16.76; H120 -8.00 10.75 16.75; Hf121 -5.41 11.68 20.85; C122 -3.33 12.02 19.50; C123 -3.12 10.77 20.13; C124 -3.03 9.44 19.47; C125 -3.03 11.02 21.52; C126 -3.14 12.42 21.74; C127 -3.30 13.04 20.49; H128 -3.45 12.18 18.43; H129 -3.71 9.37 18.62; H130 -3.27 8.63 20.16; H131 -2.01 9.26 19.09; H132 -2.91 10.27 22.28; H133 -3.11 12.91 22.70; H134 -3.41 14.10 20.31; C135 -7.25 12.53 19.36; C136 -7.87 12.32 20.62; C137 -8.95 11.34 20.93; C138 -7.28 13.24 21.52; C139 -6.32 14.01 20.83; C140 -6.30 13.56 19.49; H141 -7.46 11.96 18.47; H142 -9.92 11.85 21.01; H143 -8.77 10.82 21.87; H144 -9.04 10.60 20.14; H145 -7.53 13.34 22.57; H146 -5.71 14.79 21.25; H147 -5.66 13.94 18.70; C148 -5.75 11.21 23.03; H149 -6.79 10.95 23.22; H150 -5.15 10.34 23.32; H151 -5.49 12.03 23.71; C152 -6.70 8.99 19.54; O153 -5.92 9.95 20.17; H154 -7.36 9.44 18.78; H155 -7.33 8.46 20.26; H156 -6.07 8.24 19.03"}, "reactions": [{"sort": "a swap of its Me for the hydrogen of the face's Si–H", "equation": "Si–H* + Hf(MeCp)₂Me(OMe) → Si–Me* + HfH(MeCp)₂(OMe)", "outcome": "All the structures that it had calculated, on any proposed path, were then linked to their near neighbours. The top that is given is the highest structure on the lowest such chain from the whole molecule to a product of this sort, perhaps at another site. That product lies at about -1.0 eV in r²SCAN+rVV10, but the products that are given are the first search's. Any doubts or notes on a saddle or a path are the first search's.", "doubts": ["Its top is the highest structure on the lowest way through all that DFT's search calculated, and may be no true saddle."], "values": [{"quantity": "barrier, from the bound molecule to the approximate top", "eV": {"r²SCAN+rVV10": 2.08, "HSE06-D3(BJ)": 1.93, "optB88-vdW": 2.16, "rev-vdW-DF2": 2.09, "ωB97M-V": 2.05}, "agreement": "The slab's 5 methods with dispersion span 0.23 eV, or 11% of r²SCAN+rVV10's value."}, {"quantity": "energy of the approximate top, from the reactants apart", "eV": {"r²SCAN+rVV10": 1.47, "HSE06-D3(BJ)": 1.11, "optB88-vdW": 1.31, "rev-vdW-DF2": 1.5, "ωB97M-V": 1.27}, "agreement": "The slab's 5 methods with dispersion agree on the sign, and span 0.39 eV, or 27% of r²SCAN+rVV10's value."}, {"quantity": "reaction energy with all the products on the surface, from the reactants apart", "eV": {"r²SCAN+rVV10": -0.96, "HSE06-D3(BJ)": -1.26, "optB88-vdW": -1.2, "rev-vdW-DF2": -0.95, "ωB97M-V": -1.19}, "agreement": "The slab's 5 methods with dispersion agree on the sign, and span 0.31 eV, or 32% of r²SCAN+rVV10's value."}, {"quantity": "reaction energy with the by-product in the gas, from the reactants apart", "eV": {"r²SCAN+rVV10": -0.28, "HSE06-D3(BJ)": -0.36, "optB88-vdW": -0.26, "rev-vdW-DF2": -0.27, "ωB97M-V": -0.33}, "agreement": "The slab's 5 methods with dispersion agree on the sign, and span 0.10 eV, or 36% of r²SCAN+rVV10's value."}, {"quantity": "desorption energy of the by-product, which includes the surface's relaxation afterwards, with no barrier searched for", "eV": {"r²SCAN+rVV10": 0.69, "HSE06-D3(BJ)": 0.9, "optB88-vdW": 0.94, "rev-vdW-DF2": 0.67, "ωB97M-V": 0.86}, "agreement": "The slab's 5 methods with dispersion agree on the sign, and span 0.27 eV, or 39% of r²SCAN+rVV10's value."}], "states": [{"state": "the approximate top", "lengths_Å": {"Si95–C148": 1.92, "Hf121–H119": 2.76, "Si95–H119": 2.4, "Hf121–C148": 2.74}, "bonded_neighbours_Å": {"Si95": "C83 1.88, C80 1.88, C79 1.89, C148 1.92", "H119": "Si86 1.71", "Hf121": "O153 1.90, 11 C at 2.46 to 2.74", "C148": "H151 1.09, H150 1.09, H149 1.10, Si95 1.92, Hf121 2.74"}, "bader_charges_e": {"Si95": 2.9, "H119": -0.66, "Hf121": 2.29, "C148": -0.73}, "gap_eV": {"r²SCAN+rVV10": 2.49, "HSE06-D3(BJ)": 3.1}, "dipole_e_Å": 0.11}, {"state": "the path's end", "is": "a minimum", "energy_eV": -0.96, "lengths_Å": {"Si95–C148": 1.87, "Hf121–H119": 1.82, "Si95–H119": 4.57, "Hf121–C148": 5.04}, "bonded_neighbours_Å": {"Si95": "C148 1.87, C80 1.89, C83 1.89, C79 1.89", "H119": "Hf121 1.82", "Hf121": "H119 1.82, O153 1.93, 10 C at 2.47 to 2.53", "C148": "H151 1.09, H150 1.09, H149 1.09, Si95 1.87"}, "bader_charges_e": {"Si95": 2.9, "H119": -0.5, "Hf121": 2.21, "C148": -0.78}, "gap_eV": {"r²SCAN+rVV10": 2.57, "HSE06-D3(BJ)": 3.25}, "dipole_e_Å": -0.69}, {"state": "the surface after the step", "is": "a minimum", "lengths_Å": {"Si95–C148": 1.87}, "bonded_neighbours_Å": {"Si95": "C148 1.87, C79 1.89, C83 1.89, C80 1.89", "C148": "H149 1.09, H151 1.09, H150 1.09, Si95 1.87"}, "bader_charges_e": {"Si95": 2.91, "C148": -0.78}, "gap_eV": {"r²SCAN+rVV10": 2.84, "HSE06-D3(BJ)": 3.42}, "band_edges_from_the_vacuum_eV": {"r²SCAN+rVV10": {"highest_filled": -5.96, "lowest_empty": -3.12}, "HSE06-D3(BJ)": {"highest_filled": -6.34, "lowest_empty": -2.91}}, "dipole_e_Å": -0.95}], "vibrations_at_its_top": {"method": "r²SCAN+rVV10, harmonic, with imaginary wavenumbers written as negative", "moving_atoms": "C14H22HfOSi2", "zero_point_energy_less_the_reactants_eV": 0.04, "wavenumbers_per_cm": [3243, 3241, 3229, 3213, 3201, 3200, 3198, 3195, 3112, 3108, 3103, 3092, 3081, 3078, 3062, 3038, 3025, 3012, 2967, 2962, 2048, 1525, 1523, 1498, 1490, 1483, 1482, 1472, 1465, 1464, 1442, 1438, 1435, 1433, 1424, 1417, 1413, 1401, 1396, 1377, 1376, 1262, 1259, 1256, 1247, 1180, 1168, 1154, 1136, 1108, 1093, 1072, 1064, 1052, 1046, 1045, 1042, 1032, 1009, 997, 996, 960, 952, 934, 931, 902, 890, 870, 870, 857, 836, 833, 818, 812, 801, 695, 654, 646, 641, 631, 629, 621, 614, 573, 491, 490, 456, 410, 391, 360, 354, 345, 340, 337, 330, 297, 281, 276, 258, 243, 238, 223, 221, 204, 192, 183, 174, 169, 147, 144, 126, 113, 94, 86, 74, 67, 46, 30, 17, -55]}, "positions_Å": {"the approximate top": "C79 4.43 4.61 14.66; C80 4.44 7.69 14.69; C83 7.11 6.14 14.72; Si86 7.90 7.73 15.49; Si95 5.33 6.14 15.32; H119 6.62 7.69 16.63; Hf121 6.17 7.39 19.33; C122 7.84 6.79 21.03; C123 8.62 7.14 19.90; C124 9.56 8.29 19.78; C125 8.35 6.19 18.90; C126 7.49 5.19 19.44; C127 7.18 5.55 20.75; H128 7.82 7.32 21.97; H129 9.49 8.75 18.80; H130 10.59 7.95 19.92; H131 9.35 9.05 20.54; H132 8.78 6.19 17.91; H133 7.13 4.31 18.91; H134 6.53 5.00 21.42; C135 4.84 8.57 21.14; C136 4.05 8.81 19.98; C137 3.73 10.14 19.38; C138 3.61 7.55 19.52; C139 4.08 6.54 20.40; C140 4.82 7.18 21.42; H141 5.34 9.33 21.72; H142 3.97 10.95 20.07; H143 2.67 10.20 19.14; H144 4.27 10.31 18.45; H145 2.97 7.39 18.66; H146 3.88 5.48 20.32; H147 5.29 6.71 22.27; C148 5.13 5.98 17.22; H149 4.75 6.97 17.50; H150 6.14 5.74 17.58; H151 4.43 5.22 17.56; C152 6.98 10.52 19.28; O153 6.81 9.16 19.02; H154 6.51 11.11 18.49; H155 8.04 10.77 19.30; H156 6.53 10.80 20.24", "the surface after the step": "C79 4.44 4.61 14.67; C80 4.44 7.69 14.67; C83 7.10 6.15 14.67; Si95 5.33 6.15 15.32; C148 5.33 6.15 17.19; H149 5.79 7.05 17.59; H150 5.88 5.29 17.58; H151 4.31 6.10 17.59"}}, {"sort": "exchange of its Me with the face's Si–H", "equation": "Si–H* + Hf(MeCp)₂Me(OMe) → Si–Hf(MeCp)₂(OMe)* + CH₄", "reacting_bonds": {"where_the_path's_search_began": "at a SiH bonded to three C, with that group's own hydrogen", "bonds_to_form": ["H119–C148", "Hf121–Si95"], "bonds_to_break": ["Si95–H119", "Hf121–C148"]}, "outcome": "Two saddles were found on the path.", "doubts": ["Some of these results are doubtful; see the notes after them."], "clusters": "A value “on a cluster” is the slab's in HSE06-D3(BJ), plus the named method's less HSE06-D3(BJ)'s on C17H30HfOSi, which is cut from each structure around the reacting atoms, with H on its 9 cut bonds. A gas is its own cluster. Those runs are the DFT code's, all-electron and scalar-relativistic, with the functionals in x2c-TZVPPall with added diffuse functions, and with no counterpoise correction. Whatever the cluster leaves out, such as most of a molecule's binding by dispersion, stays the hybrid's. As a test of the cut, the change from r²SCAN+rVV10 to HSE06-D3(BJ) in the barrier differs by 0.02 eV between cluster and slab, or 1% of that value.", "values": [{"quantity": "barrier, from the bound molecule to the highest saddle", "eV": {"r²SCAN+rVV10": 2.31, "HSE06-D3(BJ)": 2.35, "optB88-vdW": 2.25, "rev-vdW-DF2": 2.18}, "agreement": "The slab's 4 methods with dispersion span 0.17 eV, or 7% of r²SCAN+rVV10's value."}, {"quantity": "energy of the highest saddle, from the reactants apart", "eV": {"r²SCAN+rVV10": 1.7, "HSE06-D3(BJ)": 1.53, "optB88-vdW": 1.39, "rev-vdW-DF2": 1.59, "ωB97M-V on a cluster": 1.99}, "agreement": "The slab's 4 methods with dispersion agree on the sign, and span 0.31 eV, or 18% of r²SCAN+rVV10's value."}, {"quantity": "reaction energy with all the products on the surface, from the reactants apart", "eV": {"r²SCAN+rVV10": 0.12, "HSE06-D3(BJ)": -0.28, "optB88-vdW": -0.2, "rev-vdW-DF2": 0.09, "ωB97M-V on a cluster": -0.05}, "agreement": "The slab's 4 methods with dispersion disagree on the sign, and span 0.40 eV, or 333% of r²SCAN+rVV10's value. ωB97M-V on a cluster has the opposite sign to r²SCAN+rVV10."}, {"quantity": "reaction energy with the by-product in the gas, from the reactants apart", "eV": {"r²SCAN+rVV10": 0.31, "HSE06-D3(BJ)": -0.07, "optB88-vdW": 0.06, "rev-vdW-DF2": 0.26, "ωB97M-V on a cluster": 0.15}, "agreement": "The slab's 4 methods with dispersion disagree on the sign, and span 0.38 eV, or 123% of r²SCAN+rVV10's value."}, {"quantity": "desorption energy of the by-product, which includes the surface's relaxation afterwards, with no barrier searched for", "eV": {"r²SCAN+rVV10": 0.19, "HSE06-D3(BJ)": 0.21, "optB88-vdW": 0.26, "rev-vdW-DF2": 0.17, "ωB97M-V on a cluster": 0.21}, "agreement": "The slab's 4 methods with dispersion agree on the sign, and span 0.09 eV, or 47% of r²SCAN+rVV10's value."}], "states": [{"state": "saddle 2", "is": "a saddle", "energy_eV": 1.7, "lengths_Å": {"H119–C148": 1.14, "Hf121–Si95": 4.72, "Si95–H119": 2.75, "Hf121–C148": 2.62}, "angles_deg": {"Si95–H119–C148": 125, "Hf121–C148–H119": 60, "H119–Si95–Hf121": 18, "C148–Hf121–Si95": 48}, "imaginary_wavenumber_per_cm": 65, "bonded_neighbours_Å": {"Si95": "C80 1.95, C83 1.96, C79 1.97", "H119": "C148 1.14, Hf121 2.27", "Hf121": "O153 1.90, H119 2.27, 11 C at 2.46 to 2.62", "C148": "H149 1.09, H151 1.09, H150 1.10, H119 1.14, Hf121 2.62"}, "bader_charges_e": {"Si95": 1.61, "H119": 0.02, "Hf121": 2.29, "C148": -0.19}, "gap_eV": {"r²SCAN+rVV10": 0.83, "HSE06-D3(BJ)": 1.3}, "dipole_e_Å": 0.52}, {"state": "the path's end", "is": "a minimum", "energy_eV": 0.12, "lengths_Å": {"H119–C148": 1.09, "Hf121–Si95": 3.34, "Si95–H119": 5.38, "Hf121–C148": 5.02}, "bonded_neighbours_Å": {"Si95": "C79 1.95, C80 1.95, C83 1.96, Hf121 3.34", "H119": "C148 1.09", "Hf121": "O153 1.91, 10 C at 2.50 to 2.61, Si95 3.34", "C148": "H149 1.09, H119 1.09, H151 1.09, H150 1.09"}, "bader_charges_e": {"Si95": 1.64, "H119": 0.01, "Hf121": 2.19, "C148": 0.0}, "gap_eV": {"r²SCAN+rVV10": 2.66, "HSE06-D3(BJ)": 3.17}, "dipole_e_Å": -0.26}, {"state": "the surface after the step", "is": "a minimum", "lengths_Å": {"Hf121–Si95": 3.33}, "bonded_neighbours_Å": {"Si95": "C79 1.95, C80 1.95, C83 1.96, Hf121 3.33", "Hf121": "O153 1.91, 10 C at 2.50 to 2.60, Si95 3.33"}, "bader_charges_e": {"Si95": 1.64, "Hf121": 2.18}, "gap_eV": {"r²SCAN+rVV10": 2.67, "HSE06-D3(BJ)": 3.17}, "band_edges_from_the_vacuum_eV": {"r²SCAN+rVV10": {"highest_filled": -4.5, "lowest_empty": -1.83}, "HSE06-D3(BJ)": {"highest_filled": -4.78, "lowest_empty": -1.6}}, "dipole_e_Å": -0.24}], "notes_on_the_results": {"doubts": ["Another proposed path, which might be lower, came to nothing in DFT. What stays took another site."]}}, {"sort": "a swap of its OMe for the hydrogen of the face's Si–H", "equation": "Si–H* + Hf(MeCp)₂Me(OMe) → Si–OMe* + HfH(MeCp)₂Me", "reacting_bonds": {"where_the_path's_search_began": "at a SiH bonded to three C", "bonds_to_form": ["Si95–O153", "Hf121–H119"], "bonds_to_break": ["Si95–H119"], "bonds_free_to_break_or_stay": ["Hf121–O153"]}, "outcome": "One saddle was found on the path. Another proposed path has a saddle 0.21 eV lower in r²SCAN+rVV10, but was passed over, as its product was poorer or its other stages higher or not found.", "values": [{"quantity": "barrier, from the bound molecule to the highest saddle", "eV": {"r²SCAN+rVV10": 2.58, "HSE06-D3(BJ)": 2.43, "optB88-vdW": 2.59, "rev-vdW-DF2": 2.58, "ωB97M-V": 2.45}, "agreement": "The slab's 5 methods with dispersion span 0.16 eV, or 6% of r²SCAN+rVV10's value."}, {"quantity": "energy of the highest saddle, from the reactants apart", "eV": {"r²SCAN+rVV10": 1.98, "HSE06-D3(BJ)": 1.61, "optB88-vdW": 1.74, "rev-vdW-DF2": 1.98, "ωB97M-V": 1.67}, "agreement": "The slab's 5 methods with dispersion agree on the sign, and span 0.37 eV, or 19% of r²SCAN+rVV10's value."}, {"quantity": "reaction energy with all the products on the surface, from the reactants apart", "eV": {"r²SCAN+rVV10": -0.15, "HSE06-D3(BJ)": -0.45, "optB88-vdW": -0.37, "rev-vdW-DF2": -0.09, "ωB97M-V": -0.45}, "agreement": "The slab's 5 methods with dispersion agree on the sign, and span 0.36 eV, or 240% of r²SCAN+rVV10's value."}, {"quantity": "reaction energy with the by-product in the gas, from the reactants apart", "eV": {"r²SCAN+rVV10": 0.49, "HSE06-D3(BJ)": 0.4, "optB88-vdW": 0.52, "rev-vdW-DF2": 0.53, "ωB97M-V": 0.36}, "agreement": "The slab's 5 methods with dispersion agree on the sign, and span 0.17 eV, or 35% of r²SCAN+rVV10's value."}, {"quantity": "desorption energy of the by-product, which includes the surface's relaxation afterwards, with no barrier searched for", "eV": {"r²SCAN+rVV10": 0.64, "HSE06-D3(BJ)": 0.85, "optB88-vdW": 0.89, "rev-vdW-DF2": 0.62, "ωB97M-V": 0.82}, "agreement": "The slab's 5 methods with dispersion agree on the sign, and span 0.27 eV, or 42% of r²SCAN+rVV10's value."}], "states": [{"state": "the saddle", "is": "a saddle", "energy_eV": 1.98, "lengths_Å": {"Si95–O153": 2.01, "Hf121–H119": 2.52, "Si95–H119": 1.62, "Hf121–O153": 2.26}, "angles_deg": {"H119–Si95–O153": 68, "Hf121–O153–Si95": 119, "Si95–H119–Hf121": 124, "O153–Hf121–H119": 50}, "imaginary_wavenumber_per_cm": 29, "bonded_neighbours_Å": {"Si95": "H119 1.62, C79 1.93, C80 1.93, C83 2.01, O153 2.01", "H119": "Si95 1.62", "Hf121": "O153 2.26, 11 C at 2.27 to 2.67", "O153": "C152 1.44, Si95 2.01, Hf121 2.26"}, "bader_charges_e": {"Si95": 2.85, "H119": -0.67, "Hf121": 2.22, "O153": -1.31}, "gap_eV": {"r²SCAN+rVV10": 2.77, "HSE06-D3(BJ)": 3.36}, "dipole_e_Å": -0.27}, {"state": "the path's end", "is": "a minimum", "energy_eV": -0.15, "lengths_Å": {"Si95–O153": 1.63, "Hf121–H119": 1.84, "Si95–H119": 4.89, "Hf121–O153": 5.52}, "bonded_neighbours_Å": {"Si95": "O153 1.63, C80 1.87, C83 1.88, C79 1.88", "H119": "Hf121 1.84", "Hf121": "H119 1.84, 11 C at 2.25 to 2.55", "O153": "C152 1.42, Si95 1.63"}, "bader_charges_e": {"Si95": 3.03, "H119": -0.51, "Hf121": 2.12, "O153": -1.44}, "gap_eV": {"r²SCAN+rVV10": 2.82, "HSE06-D3(BJ)": 3.41}, "dipole_e_Å": -0.63}, {"state": "the surface after the step", "is": "a minimum", "lengths_Å": {"Si95–O153": 1.63}, "bonded_neighbours_Å": {"Si95": "O153 1.63, C80 1.87, C83 1.88, C79 1.88", "O153": "C152 1.42, Si95 1.63"}, "bader_charges_e": {"Si95": 3.03, "O153": -1.45}, "gap_eV": {"r²SCAN+rVV10": 2.82, "HSE06-D3(BJ)": 3.41}, "band_edges_from_the_vacuum_eV": {"r²SCAN+rVV10": {"highest_filled": -5.82, "lowest_empty": -3.0}, "HSE06-D3(BJ)": {"highest_filled": -6.2, "lowest_empty": -2.79}}, "dipole_e_Å": -0.88}]}], "other_sorts_that_were_searched": [{"sort": "exchange of its OMe with the face's Si–H", "equation": "Si–H* + Hf(MeCp)₂Me(OMe) → Si–Hf(MeCp)₂Me* + MeOH", "outcome": "The potential ranked it behind those above, so DFT didn't follow it."}], "rates": {"about": "Rates are by transition-state theory, from each named method's energies on r²SCAN+rVV10's structures, with a value for each temperature. The spread is the range of the methods' logarithms. rev-vdW-DF2 and optB88-vdW are close kin, so their agreement shows little. Gases are ideal, with their translation, rigid rotation, symmetry number and spin. Calculated vibrations are r²SCAN+rVV10's harmonic ones, of the whole molecule and of the surface's light atoms that it engages. A small imaginary one counts as real, and any under 50 cm⁻¹ is raised to that. Estimated vibrations come from a rule of ours, which turns a gas's rigid motions into soft vibrations and is fitted to calculated ones, so their prefactors are only typical ones. On 919 calculated states, most of them outside that fit, it misses the free energy's thermal part by 12% on average (about 13-fold in a rate at 280 °C), and by far more with bulky ligands, so it's shifted to match a like calculated state where there is one. Every site is taken to cover 0.2 nm², to match the calculated one, to ignore its neighbours and to trap each molecule that strikes it while it's empty. Desorption follows from that by detailed balance. “At once” marks a constant over kT/h, about 10¹³ s⁻¹, where this theory fails and no spread is given. A reaction's rate is how fast an unreacted site is converted for good, if that were its only reaction. A product can fall back until its by-product leaves, or until a further step uses it up, which is assumed to take a second. Only the time that a site spends unreacted is counted, so a rate can exceed that step's. The rate includes the wait for a molecule, so it can't exceed the collisions, and methods that all reach that limit may still differ on the barrier. Tunnelling, other conformers and a weakly bound molecule's free gliding are left out, so the spread isn't the whole error. These are single steps on an ideal face, and not rates of growth.", "celsius": [150, 250, 350, 450], "gas_pressure_Pa": 10, "log10_collisions_with_a_site_per_second": [4.1, 4.1, 4.0, 4.0], "the_whole_molecule": {"vibrations": "calculated", "entropy_of_adsorption_J_per_mol_K_at_250_C_and_1_bar": -194, "desorption": {"log10_rate_constant_per_second": {"r²SCAN+rVV10": [12.0, "at once", "at once", "at once"], "rev-vdW-DF2": [12.1, "at once", "at once", "at once"], "optB88-vdW": [9.0, 10.8, 11.9, 12.7], "HSE06-D3(BJ)": [9.4, 11.1, 12.2, 12.9], "ωB97M-V": [9.9, 11.5, 12.5, "at once"], "spread": [3.1, null, null, null]}}, "log10_share_of_sites_taken_if_it_did_not_react": {"r²SCAN+rVV10": [-7.9, -9.1, -9.9, -10.4], "rev-vdW-DF2": [-8.0, -9.2, -10.0, -10.5], "optB88-vdW": [-4.9, -6.7, -7.9, -8.7], "HSE06-D3(BJ)": [-5.3, -7.0, -8.1, -8.9], "ωB97M-V": [-5.8, -7.4, -8.5, -9.2], "spread": [3.1, 2.5, 2.1, 1.8]}}, "reactions": [{"equation": "Si–H* + Hf(MeCp)₂Me(OMe) → Si–Me* + HfH(MeCp)₂(OMe)", "note": "An approximate top stands in for its transition state, so its rate is rough.", "vibrations": "calculated and estimated", "over_its_transition_state_from_the_bound_molecule": {"log10_prefactor_per_second_at_250_C": 10.1, "arrhenius_activation_energy_eV_at_250_C": {"r²SCAN+rVV10": 2.07, "rev-vdW-DF2": 2.09, "optB88-vdW": 2.16, "HSE06-D3(BJ)": 1.93, "ωB97M-V": 2.05}, "log10_rate_constant_per_second": {"r²SCAN+rVV10": [-14.6, -9.9, -6.7, -4.4], "rev-vdW-DF2": [-14.8, -10.0, -6.8, -4.5], "optB88-vdW": [-15.6, -10.7, -7.4, -5.0], "HSE06-D3(BJ)": [-12.9, -8.5, -5.5, -3.4], "ωB97M-V": [-14.4, -9.7, -6.5, -4.2], "spread": [2.7, 2.2, 1.9, 1.6]}}, "log10_reverse_rate_constant_per_second": {"r²SCAN+rVV10": [-16.1, -10.5, -6.6, -3.9], "rev-vdW-DF2": [-16.2, -10.5, -6.7, -3.9], "optB88-vdW": [-16.9, -11.2, -7.2, -4.4], "HSE06-D3(BJ)": [-15.3, -9.8, -6.1, -3.4], "ωB97M-V": [-16.5, -10.8, -6.9, -4.1], "spread": [1.6, 1.4, 1.1, 1.0]}, "desorption_of_its_by_product": {"log10_rate_constant_per_second": {"r²SCAN+rVV10": ["at once", "at once", "at once", "at once"], "rev-vdW-DF2": ["at once", "at once", "at once", "at once"], "optB88-vdW": [10.6, 12.5, "at once", "at once"], "HSE06-D3(BJ)": [11.2, 12.9, "at once", "at once"], "ωB97M-V": [11.6, "at once", "at once", "at once"]}}, "log10_chance_that_a_colliding_molecule_reacts_before_it_leaves": {"r²SCAN+rVV10": [-26.6, -23.1, -20.6, -18.8], "rev-vdW-DF2": [-26.9, -23.3, -20.8, -19.0], "optB88-vdW": [-24.7, -21.5, -19.3, -17.7], "HSE06-D3(BJ)": [-22.3, -19.6, -17.7, -16.3], "ωB97M-V": [-24.3, -21.2, -19.0, -17.5], "spread": [4.6, 3.7, 3.1, 2.7]}, "log10_rate_per_site_per_second_if_it_were_the_only_reaction": {"r²SCAN+rVV10": [-22.5, -19.0, -16.6, -14.8], "rev-vdW-DF2": [-22.8, -19.2, -16.8, -15.0], "optB88-vdW": [-20.6, -17.4, -15.3, -13.7], "HSE06-D3(BJ)": [-18.2, -15.5, -13.7, -12.3], "ωB97M-V": [-20.2, -17.1, -15.0, -13.5], "spread": [4.6, 3.7, 3.1, 2.7]}}, {"equation": "Si–H* + Hf(MeCp)₂Me(OMe) → Si–Hf(MeCp)₂(OMe)* + CH₄", "vibrations": "calculated", "over_its_transition_state_from_the_bound_molecule": {"log10_prefactor_per_second_at_250_C": 11.7, "log10_rate_constant_per_second": {"r²SCAN+rVV10": [-16.7, -11.3, -7.6, -5.0], "rev-vdW-DF2": [-15.2, -10.1, -6.6, -4.1], "optB88-vdW": [-16.0, -10.7, -7.1, -4.5], "HSE06-D3(BJ)": [-17.2, -11.7, -8.0, -5.2], "spread": [2.0, 1.6, 1.4, 1.1]}}, "log10_rate_per_site_per_second_if_it_were_the_only_reaction": {"r²SCAN+rVV10": [-24.6, -20.4, -17.5, -15.4], "rev-vdW-DF2": [-23.3, -19.3, -16.6, -14.6], "optB88-vdW": [-20.9, -17.4, -15.0, -13.3], "HSE06-D3(BJ)": [-22.5, -18.7, -16.1, -14.2], "spread": [3.7, 3.0, 2.5, 2.1]}}, {"equation": "Si–H* + Hf(MeCp)₂Me(OMe) → Si–OMe* + HfH(MeCp)₂Me", "vibrations": "calculated and estimated", "over_its_transition_state_from_the_bound_molecule": {"log10_prefactor_per_second_at_250_C": 8.9, "log10_rate_constant_per_second": {"r²SCAN+rVV10": [-22.4, -16.4, -12.3, -9.4], "rev-vdW-DF2": [-22.3, -16.3, -12.3, -9.4], "optB88-vdW": [-22.5, -16.5, -12.4, -9.5], "HSE06-D3(BJ)": [-20.6, -14.9, -11.1, -8.3], "ωB97M-V": [-20.8, -15.1, -11.2, -8.5], "spread": [1.9, 1.6, 1.3, 1.2]}}, "log10_rate_per_site_per_second_if_it_were_the_only_reaction": {"r²SCAN+rVV10": [-30.2, -25.5, -22.2, -19.8], "rev-vdW-DF2": [-30.3, -25.5, -22.3, -19.9], "optB88-vdW": [-27.4, -23.2, -20.3, -18.2], "HSE06-D3(BJ)": [-25.8, -21.9, -19.2, -17.3], "ωB97M-V": [-26.6, -22.5, -19.7, -17.7], "spread": [4.5, 3.6, 3.1, 2.6]}}]}, "notes_on_the_results": {"doubts": ["It ends on a hexagonally stacked bilayer, which is one of this polytype's two sorts of terrace."]}, "run_times": ["placing of the adsorbate's starts, by geometry alone: 9 s on 4 vCPUs (AMD EPYC).", "relaxations with a learned potential, and not DFT, 2 runs (156 atoms): 3 to 67 s each on one shared H100.", "anneals by molecular dynamics, and relaxations with a learned potential, and not DFT, 4 runs (123 to 156 atoms): 38 to 81 s each on one shared H100.", "search for poses with the learned potential PET-MAD-S 1.6.0 and D3 (156 atoms): 2,334 s on 16 vCPUs (AMD EPYC).", "r²SCAN+rVV10 relaxation, with the learned potential PET-MAD choosing the steps, 19 runs (120 to 156 atoms): 28 to 198 s each on 16 vCPUs (AMD EPYC, Intel Xeon).", "r²SCAN+rVV10 single point, with a search for lower electronic states, 25 runs (120 to 156 atoms): 39 to 398 s each on 16 vCPUs (AMD EPYC, Intel Xeon).", "r²SCAN+rVV10 relaxation of a molecule in the DFT code, with the learned potential PET-MAD choosing the steps, 3 runs (32 to 36 atoms): 74 to 477 s each on 16 vCPUs (AMD EPYC, Intel Xeon).", "r²SCAN+rVV10 single point of a molecule in the DFT code, with a search for lower electronic states, 3 runs (32 to 36 atoms): 57 to 183 s each on 16 vCPUs (AMD EPYC, Intel Xeon).", "search for the step's paths with the learned potential PET-MAD and D3(BJ), 4 runs (156 atoms): 4,831 to 15,537 s each on 16 vCPUs (AMD EPYC).", "first guesses at the step's saddles with the learned potential PET-MAD and D3(BJ), 4 runs (156 atoms): 631 to 1,081 s each on 16 vCPUs (AMD EPYC).", "searches for saddles and their ends with a learned potential, and not DFT, 11 runs (156 atoms): 24 to 485 s each on one shared H100.", "turning groups about their bonds, with no energies, 3 runs: 5 to 6 s each on 4 vCPUs (AMD EPYC).", "checks of the proposed structures with the learned potential PET-MAD and D3(BJ), 3 runs (156 atoms): 412 to 656 s each on 8 vCPUs (AMD EPYC).", "r²SCAN+rVV10 search for saddles and their ends in the DFT code, with the learned potential PET-MAD choosing the steps, 3 runs (156 atoms): 1,018 to 9,733 s each on 32 vCPUs (Intel Xeon).", "r²SCAN+rVV10 relaxation of a molecule in the DFT code, with the learned potential PET-MAD choosing the steps (5 atoms): 58 s on 8 vCPUs (Intel Xeon).", "r²SCAN+rVV10 single point of a molecule in the DFT code, with a search for lower electronic states (5 atoms): 60 s on 8 vCPUs (Intel Xeon).", "rev-vdW-DF2 single point of a molecule in the DFT code, with a search for lower electronic states, 3 runs (32 to 36 atoms): 27 to 90 s each on 16 vCPUs (AMD EPYC, Intel Xeon).", "optB88-vdW single point of a molecule in the DFT code, with a search for lower electronic states, 3 runs (32 to 36 atoms): 40 to 108 s each on 16 vCPUs (Intel Xeon).", "HSE06-D3(BJ) single point of a molecule in the DFT code, with a search for lower electronic states (36 atoms): 16 s on one H200.", "rev-vdW-DF2 single point of a molecule in the DFT code, with a search for lower electronic states (5 atoms): 30 s on 8 vCPUs (Intel Xeon).", "optB88-vdW single point of a molecule in the DFT code, with a search for lower electronic states (5 atoms): 30 s on 8 vCPUs (Intel Xeon).", "HSE06-D3(BJ) single point of a molecule in the DFT code, with a search for lower electronic states (5 atoms): 48 s on 8 vCPUs (Intel Xeon).", "rev-vdW-DF2 single point, with a search for lower electronic states, 3 runs (120 to 156 atoms): 33 to 39 s each on 16 vCPUs (AMD EPYC).", "optB88-vdW single point, with a search for lower electronic states, 3 runs (120 to 156 atoms): 37 to 73 s each on 16 vCPUs (AMD EPYC, Intel Xeon).", "HSE06-D3(BJ) single point, with a search for lower electronic states, 3 runs (120 to 156 atoms): 242 to 398 s each on 16 vCPUs (Intel Xeon).", "rev-vdW-DF2 single points on 5 structures in the DFT code, with a search for lower electronic states (156 atoms): 299 s on 16 vCPUs (Intel Xeon).", "optB88-vdW single points on 5 structures in the DFT code, with a search for lower electronic states (156 atoms): 594 s on 16 vCPUs (Intel Xeon).", "HSE06-D3(BJ) single points on 5 structures in the DFT code, with a search for lower electronic states (156 atoms): 1,335 s on 16 vCPUs (Intel Xeon).", "ωB97M-V single point of a molecule in the DFT code, with a search for lower electronic states (36 atoms): 22 s on one H200.", "HSE06-D3(BJ) single point of a molecule in the DFT code, with a search for lower electronic states, 2 runs (32 to 33 atoms): 163 to 180 s each on 16 vCPUs (Intel Xeon).", "ωB97M-V single point of a molecule in the DFT code, with a search for lower electronic states, 2 runs (32 to 33 atoms): 159 to 528 s each on 16 vCPUs (AMD EPYC, Intel Xeon).", "ωB97M-V single point, with a search for lower electronic states, 3 runs (120 to 156 atoms): 571 to 914 s each on 16 vCPUs (AMD EPYC, Intel Xeon).", "rev-vdW-DF2 single points on 4 structures in the DFT code, with a search for lower electronic states, 2 runs (156 atoms): 151 to 155 s each on 16 vCPUs (AMD EPYC).", "optB88-vdW single points on 4 structures in the DFT code, with a search for lower electronic states, 2 runs (156 atoms): 259 to 571 s each on 16 vCPUs (Intel Xeon).", "HSE06-D3(BJ) single points on 4 structures in the DFT code, with a search for lower electronic states, 2 runs (156 atoms): 1,394 to 1,409 s each on 16 vCPUs (Intel Xeon).", "ωB97M-V single points on 4 structures in the DFT code, with a search for lower electronic states, 2 runs (156 atoms): 1,989 to 4,389 s each on 16 vCPUs (AMD EPYC, Intel Xeon).", "r²SCAN+rVV10 force constants by finite differences in the DFT code, 24 runs (36 to 156 atoms): 214 to 2,888 s each on 16 vCPUs (AMD EPYC, Intel Xeon).", "r²SCAN+rVV10 force constants by finite differences in the DFT code (5 atoms): 156 s on 8 vCPUs (Intel Xeon).", "single points of a molecule or a capped cluster in HSE06-D3(BJ), ωB97M-V, r²SCAN+rVV10, in a triple-zeta basis, in the DFT code, 3 runs (5 to 36 atoms): 6 to 154 s each on 8 vCPUs (Intel Xeon).", "single points of a molecule or a capped cluster in HSE06-D3(BJ), ωB97M-V, r²SCAN+rVV10, in a triple-zeta basis, in the DFT code, 5 runs (45 to 50 atoms): 87 to 191 s each on 16 vCPUs (AMD EPYC, Intel Xeon)."]}